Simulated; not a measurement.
{"series": "Defects on Se's site in ZnSe, at a charge of 0, as scatterers of heat", "what_changes": "the guest", "about": "These values are gathered from the members' own records, and the series may have further members that aren't given here. A pair of members is compared in the methods that have both. The methods disagree on it if two put it in opposite orders, each by more than any stated margin, and it's otherwise too close to tell if one is within that margin. Signs are counted likewise. A percentage is null where the mean size is within the margin. Agreement between methods doesn't show that they're right.", "quantities": [{"quantity": "the thermal resistivity that 1e20 defects per cm³ add at 300 K, in m K/kW", "methods_and_checks": ["Each value is from VASP's force constants in that method, our T-matrix for one defect, and phono3py's Boltzmann equation, with our own sum over the three lowest branches. HSE06 and PBEsol take part of their force constants from r²SCAN, so the three aren't independent. Scattering by free carriers is left out, and for dopants that give them the measured added resistivity is typically four times r²SCAN's. For other impurities r²SCAN's is typically off by a factor of 1.6, either way. Both missed our pass mark of 1.5. Defects nearly always lower the conductivity, so the tally of signs says little here."], "members": [{"member": "Si", "note": "It's rough in r²SCAN, for a reason that its own record gives.", "r²SCAN": 50.9}, {"member": "Sn", "note": "It's rough in r²SCAN, for a reason that its own record gives.", "r²SCAN": 66.1}]}, {"quantity": "the fall in the conductivity, as a mean over directions, at 300 K with 1e20 defects per cm³, in per cent", "methods_and_checks": ["Each value is from VASP's force constants in that method, our T-matrix for one defect, and phono3py's Boltzmann equation, with our own sum over the three lowest branches. HSE06 and PBEsol take part of their force constants from r²SCAN, so the three aren't independent. Scattering by free carriers is left out, and for dopants that give them the measured added resistivity is typically four times r²SCAN's. For other impurities r²SCAN's is typically off by a factor of 1.6, either way. Both missed our pass mark of 1.5. Defects nearly always lower the conductivity, so the tally of signs says little here."], "members": [{"member": "Si", "note": "It's rough in r²SCAN, for a reason that its own record gives.", "r²SCAN": 48.7}, {"member": "Sn", "note": "It's rough in r²SCAN, for a reason that its own record gives.", "r²SCAN": 55.2}]}, {"quantity": "the guest's mean stiffness against being moved alone, as a change in per cent from that of the atom that it replaces", "methods_and_checks": ["Each value is from VASP's force constants in that method, our T-matrix for one defect, and phono3py's Boltzmann equation, with our own sum over the three lowest branches. HSE06 and PBEsol take part of their force constants from r²SCAN, so the three aren't independent. Scattering by free carriers is left out, and for dopants that give them the measured added resistivity is typically four times r²SCAN's. For other impurities r²SCAN's is typically off by a factor of 1.6, either way. Both missed our pass mark of 1.5."], "members": [{"member": "Si", "note": "It's rough in r²SCAN, for a reason that its own record gives.", "r²SCAN": -32.0}, {"member": "Sn", "note": "It's rough in r²SCAN, for a reason that its own record gives.", "r²SCAN": -27.0}]}]}